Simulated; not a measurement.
{"formula": "Ti6InGa2", "space_group": "P4_2/mnm", "property": "plasma frequency and Fermi velocity", "method": {"name": "r²SCAN", "program": "The DFT code and BoltzTraP2 26.3.1", "known_error": "In our tests on 28 metals, its plasma frequencies missed the measured ones by 13% in the median and were mostly too high, most of all in the magnets Fe and FeSn, at 1.7 and 2.6 times the measured."}, "notes": ["BoltzTraP2 interpolated the bands from 324 irreducible k-points. The sums over the Fermi surface are at 300 K, without spin–orbit coupling. The plasma frequency is Drude's, unscreened. All electrons are taken to have one mean free path λ, which isn't calculated. Correlations that make electrons heavier are left out.", "These are the figures of the magnetic order that is given, and can change much with that order.", "The remaining notes are on the crystal's structure and ground state.", "r²SCAN can give a metal moments that are too large, or that the real one lacks, and can choose the wrong order."], "caution": "The crystal's structure or ground state is in some doubt; see the notes after the results.", "structure": {"cell": {"a": 8.84, "c": 3.936}, "sites": [["Ti", "4f", 0.3314, 0.3314, 0], ["Ti", "8i", 0.0138, 0.6643, 0], ["In", "2a", 0, 0, 0], ["Ga", "4g", 0.3274, 0.6726, 0]], "relaxed_in": "r²SCAN", "starting_structure": "a calculated one from the Alexandria database"}, "values": {"plasma_frequency_eV": 1.68, "rms_fermi_velocity_1e5_m_per_s": 2.19, "resistivity_times_mean_free_path_1e-16_ohm_m2": 39.8, "lowest_plasma_frequency_eV": 1.23, "highest_plasma_frequency_eV": 2.33, "resistivity_times_mean_free_path_along_best_axis_1e-16_ohm_m2": 20.9, "resistivity_times_mean_free_path_along_worst_axis_1e-16_ohm_m2": 73.1}, "ground_state": {"method": "r²SCAN", "program": "dft", "energy_above_hull_meV_per_atom": 75, "magnetic_order": "antiferromagnetic"}, "notes_on_the_results": {"notes": ["The plasma frequency is 1.23 eV in the ab plane and 2.33 along c, with a root mean square of 1.68. On their own k-mesh, these sums have 0.38 states per eV and atom at the Fermi level.", "The resistivity times λ is 73.1 × 10⁻¹⁶ Ω m² in the ab plane and 20.9 along c, with a harmonic mean of 39.8.", "The remaining notes are on the crystal's structure and ground state.", "In its magnetic order, a distortion shifts atoms by up to 0.02 Å, which is averaged out in the structure that is given."]}, "run_times": {"this_property": ["r²SCAN single point with band energies, 5 runs (18 atoms, 288 k-points, spin-polarised): from 85 s (bands at 61 k-points) to 3.7 min (bands at 320 k-points) on 16 vCPUs (Intel Xeon), summing to 13 min.", "BoltzTraP2, band interpolation and Boltzmann transport, 3 runs (18 atoms, 24 bands): from 6 s (61 irreducible k-points) to 6 s (324 irreducible k-points) on 4 vCPUs (Intel Xeon), summing to 18 s.", "Together these used 3.6 vCPU-hours."]}}